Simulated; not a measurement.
{"formula": "Rb2Cr3MoF12", "space_group": "C2/m", "property": "relaxed structure and formation energy", "method": {"name": "r²SCAN+U (U = 1 eV on Cr and 2.7 eV on Mo)", "program": "dft", "known_error": "On oxides and halides with a U in our tests, it missed measured formation enthalpies by 0.03 eV per atom and volumes by 1% on average. Its competing phases and elements may have used any of our builds. Put on one zero, their energies agreed within 0.13 meV per atom in nine of ten, but about one magnetic run in fifty ended in another state."}, "notes": ["A learned potential took the relaxation's first steps, and DFT finished it. No distortion of lower symmetry was looked for, except any that an order of spins or orbitals brings, so the crystal may be unstable against one.", "The hull is built from a list of measured and predicted phases of these elements, in the same method. Most of those were relaxed by a learned potential and then loosely by DFT, which in a few left the potential's cell as it was.", "The energies of the metals with a U, and of O₂, F₂ and Cl₂, each have a shift that is fitted to measured formation enthalpies.", "In our tests on fluorides of Cr and Co, the method favoured the metal's higher valence by about 0.2 eV per metal atom, which bears on the energy above the hull.", "A label such as Cr1 counts that element's sites, in the structure's order.", "The formation energy is relative to bcc Rb, Cr's fitted energy, Mo's fitted energy and F₂'s fitted energy.", "Our list of phases has no other structure of this formula, so none was compared.", "r²SCAN+U can choose the wrong magnetic order, or give one to a crystal that really has none.", "With a U, an order of the d orbitals can distort a crystal far more than it really does."], "caution": "Some of these results are doubtful; see the notes after them.", "values": {"formation_energy_eV_per_atom": -2.896, "energy_above_hull_meV_per_atom": 64, "band_gap_eV": 0.0, "states_at_fermi_level_per_eV_per_atom": 0.05, "unenhanced_sommerfeld_coefficient_mJ_per_K2_per_mol_of_atoms": 0.12, "density_g_per_cm3": 3.72, "volume_Å3_per_atom": 16.16, "magnetic_order": "ferrimagnetic", "kind_of_order_is_decided_in_this_method": true, "net_moment_μB_per_formula_unit": 8.0, "dimensions_of_bonding": 3, "is_polar": false, "nearest_neighbours_Å": {"Cr–F": 1.94, "Mo–F": 2.04, "Rb–F": 2.8}, "neighbours": {"Rb": "9 F at 2.80 to 3.51 Å [4 more F at 3.70 to 3.79 Å]", "Cr1": "6 F (4 at 1.98 and 2 at 2.47 Å) [CrF₆ octahedron, uneven bonds, angles 78 to 102°]", "Cr2": "6 F (2 at 1.94, 2 at 1.99 and 2 at 2.00 Å) [CrF₆ octahedron, angles 86 to 94°]", "Mo": "6 F (2 at 2.04 and 4 at 2.08 Å) [MoF₆ octahedron, angles 78 to 102°]", "F1": "1 Mo at 2.04 Å, 1 Cr at 2.47 Å (Mo–F–Cr 115°) and 1 Rb at 2.80 Å", "F2": "2 Cr at 2.00 Å (141° apart) and 2 Rb at 3.00 and 3.39 Å", "F3": "1 Cr at 1.99 Å, 1 Mo at 2.08 Å (Cr–F–Mo 137°) and 2 Rb at 3.25 and 3.51 Å", "F4": "2 Cr at 1.94 and 1.98 Å (133° apart) and 1 Rb at 3.13 Å"}, "shortest_distances_of_other_pairs_Å": {"Cr–Cr": 3.59, "Cr–Mo": 3.79}, "lowest_mixture_of_other_formulas": [{"formula": "Rb2Cr5F17", "space_group": "Cmcm", "share_of_atoms": 0.667, "formation_energy_eV_per_atom": -3.085}, {"formula": "Rb2CrF5", "space_group": "Pnma", "share_of_atoms": 0.222, "formation_energy_eV_per_atom": -3.13, "structure_is_from": "the Materials Project"}, {"formula": "MoF3", "space_group": "R-3c", "share_of_atoms": 0.074, "formation_energy_eV_per_atom": -2.795, "structure_is_from": "the Materials Project"}, {"formula": "Mo", "share_of_atoms": 0.037}], "energy_above_that_mixture_meV_per_atom": 64}, "structure": {"cell": {"a": 12.24, "b": 7.538, "c": 7.624, "beta": 124.22}, "sites": [["Rb", "4i", 0.394, 0, 0.6648], ["Cr", "2a", 0, 0, 0], ["Cr", "4e", 0.25, 0.25, 0], ["Mo", "2c", 0, 0, 0.5], ["F", "4i", 0.1181, 0, 0.39], ["F", "4i", 0.3118, 0, 0.0221], ["F", "8j", 0.1033, 0.2142, 0.6967], ["F", "8j", 0.1319, 0.1914, 0.0852]], "relaxed_in": "r²SCAN+U (U = 1 eV on Cr and 2.7 eV on Mo)", "before_relaxation": {"source": "a calculated one from the Alexandria database", "space_group": "R-3m", "cell": {"a": 7.712, "c": 18.211}, "sites": [["Rb", "6c", 0, 0, 0.3889], ["Cr", "9d", 0.5, 0, 0.5], ["Mo", "3a", 0, 0, 0], ["F", "18h", 0.131, 0.869, 0.1872], ["F", "18h", 0.1353, 0.8647, 0.9417]]}}, "notes_on_the_results": {"notes": ["The states at the Fermi level are averaged over about 0.1 eV. Its bands overlap so little that this average may be what gives it most of them, so they and the Sommerfeld coefficient are only rough.", "The crystal's relaxation moved far from the starting structure.", "The crystal's relaxation began in space group R-3m with 18 atoms in the primitive cell, and didn't keep that symmetry.", "Through its 6 F, each Cr shares corners with 4 Cr (Cr–F–Cr 133 to 141°) and 2 Mo. Through its 6 F, Mo shares corners with 6 Cr. That count leaves out Rb.", "The lowest calculated mixture of competing phases rests on the fitted energy of Mo, with which that metal's compounds are usually off by 0.1 eV for each of its atoms, and seldom by over 0.3. Alloys and other metal-rich compounds of Mo are left out in r²SCAN+U, and one of them might lower the mixture.", "Occupations of the d shells' natural orbitals, out of 1 for each spin, with U = 1 eV on Cr and 2.7 eV on Mo: Cr2, majority 0.98 × 3, 0.60, 0.20 and minority 0.15, 0.13, 0.06 × 2, 0.05; Cr1, majority 0.99, 0.98 × 2, 0.95, 0.18 and minority 0.13, 0.06, 0.05, 0.03 × 2; Mo, majority 0.99, 0.98 × 2, 0.24, 0.21 and minority 0.22, 0.19, 0.10, 0.09 × 2.", "The electrons with a U may settle in several states, and this is the lowest that a search found in this cell. The orbitals with a U have less symmetry than the starting structure, and the atoms were free to follow.", "Any gap is under 0.05 eV, as the valence and conduction bands touch or nearly do. They are at most 0.01 eV apart.", "The crystal comes out as a metal with its U, which suits insulators: a U favours moments, and an order of charges or orbitals that would open a gap can be missed."]}, "run_times": {"relaxation_and_ground_state": ["The learned potential PET-OMat, first guess at the structure, which DFT may not use (18 atoms): 14 s on 4 vCPUs (AMD EPYC).", "r²SCAN+U single point, 9 runs (18 atoms, spin-polarised): from 18 s (24 k-points, light settings) to 27 s (3×3×3 k-mesh) on 4 vCPUs (Intel Xeon), summing to 3.3 min.", "r²SCAN+U single point, 44 runs (spin-polarised): from 6 s (18 atoms, 72 k-points, light settings) to 2.1 min (18 atoms, 400 k-points) on 16 vCPUs, summing to 22 min.", "r²SCAN+U search for the lowest filling of the orbitals, 3 runs (18 atoms, 2×2×2 k-mesh, spin-polarised, light settings): 26 s to 2.8 min each on 4 vCPUs (Intel Xeon), summing to 4.2 min.", "r²SCAN+U relaxation, 6 runs (18 atoms, spin-polarised): from 30 s (72 k-points, 8 steps) to 2.5 min (400 k-points, 6 steps) on 16 vCPUs (Intel Xeon), summing to 8.2 min.", "r²SCAN+U single point (18 atoms, 98 k-points, light settings): 28 s on 4 vCPUs (Intel Xeon).", "r²SCAN+U single point with band energies, 4 runs (18 atoms, 400 k-points, spin-polarised): from 21 s (bands at 7 k-points) to 94 s (bands at 21 k-points) on 16 vCPUs, summing to 3.4 min.", "Together these used 9.4 vCPU-hours."]}}